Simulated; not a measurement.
{"formula": "Cs3La2CeS6", "space_group": "C2/m", "property": "effective masses", "method": {"name": "r²SCAN+rVV10 without spin–orbit coupling or phonons, as the bare bands' conductivity masses, averaged over each edge's carriers at 300 K", "program": "The DFT code and BoltzTraP2 26.3.1", "known_error": "We have no test on magnets or on bands as narrow as its holes', whose masses depend strongly on the functional, and whose real carriers often hop as small polarons."}, "notes": ["A carrier's mass is the harmonic mean over directions.", "The distance to the next band is the least at one k-point, among the states within 0.1 eV of the edge.", "A density-of-states mass is that of one band with both spins which would hold as many carriers.", "The moments are held in their order, which a real crystal may have lost at 300 K. Another order, even of nearly the same energy, can halve or double a heavy mass.", "Values are capped at 50 mₑ. A heavier mass is only rough, and the interpolation's noise can make it far too light.", "Coordinates of k are in the reciprocal axes of the conventional cell.", "The remaining notes are on the crystal's structure and ground state.", "r²SCAN leaves the 4f electron of trivalent Ce at the Fermi level, which can make an insulator a metal. A partly filled 4f shell has several states in r²SCAN, and a calculation can end in one that is up to 0.1 eV per atom above the lowest.", "Beside the open 4f shell of trivalent Ce, Eu or Yb, the gap in r²SCAN+rVV10 usually opens at the 4f levels, and was 4 to 8 times too narrow in our tests on five oxides.", "r²SCAN+rVV10 can choose the wrong magnetic order, or give one to a crystal that really has none."], "caution": "Some of these results are doubtful; see the notes after them.", "values": {"electron_mass_mₑ": 0.63, "electron_masses_by_direction_mₑ": {"at 2° from the normal to the ab plane": 0.64, "across that direction": 0.62}, "electron_density_of_states_mass_mₑ": 1.0, "effective_density_of_conduction_states_at_300_K_per_cm3": 2.6e+19, "conduction_bottom_at": "zone-boundary point k = (0, 1, 0)", "distance_to_the_next_conduction_band_of_its_spin_eV": 0.18, "distance_to_the_conduction_bottom_of_the_other_spin_eV": 0.04, "hole_mass_mₑ": "over 50", "hole_masses_by_direction_mₑ": {"at 4° from the normal to the bc plane": "over 50", "along b": "over 50", "at 4° from c": "over 50"}, "hole_density_of_states_mass_mₑ": 19, "effective_density_of_valence_states_at_300_K_per_cm3": 2e+21, "valence_top_at": "Γ", "distance_to_the_next_valence_band_of_its_spin_eV": 2.04, "distance_to_the_valence_top_of_the_other_spin_eV": 2.02}, "structure": {"cell": {"a": 7.435, "b": 12.878, "c": 8.402, "beta": 107.16}, "sites": [["Cs", "2a", 0, 0, 0], ["Cs", "4g", 0, 0.3331, 0], ["La", "4h", 0, 0.1666, 0.5], ["Ce", "2d", 0, 0.5, 0.5], ["S", "4i", 0.2325, 0, 0.6889], ["S", "8j", 0.2281, 0.3348, 0.6886]], "relaxed_in": "r²SCAN+rVV10", "starting_structure": "a calculated one from the Alexandria database"}, "ground_state": {"method": "r²SCAN+rVV10", "program": "dft", "energy_above_hull_meV_per_atom": 2, "magnetic_order": "ferromagnetic", "kind_of_order_is_decided_in_this_method": false}, "notes_on_the_results": {"notes": ["The valence band comes within 0.02 eV of its top at the zone-boundary point k = (0, 1, 0) too.", "Holes, whose edge lies at Γ: 1100 mₑ at 4° from the normal to the bc plane, 1400 along b and 1600 at 4° from c, with a harmonic mean of 1300. Their band comes within 0.02 eV of that edge at the zone-boundary point k = (0, 1, 0), where the gap counts as direct. Their density-of-states mass, that of one band with both spins which would hold as many carriers as all their valleys do, is 18.6 mₑ. At the edge's own wavevector, the next band of its spin lies 2.04 eV lower. Among the states within 0.1 eV of the edge, that vertical distance is no smaller. The other spin's edge lies about 2.02 eV lower.", "The gap of these bands, 0.72 eV, is well under HSE06's, 2.90, so their edges may be other states than the real ones, or have other shapes.", "The conduction band may be cerium's 4f, which r²SCAN misplaces.", "The remaining notes are on the crystal's structure and ground state.", "The magnetic order is undecided, since the lowest states are too close to rank with confidence. The spins lie 7.4 Å or more apart and hardly couple, so they would be paramagnetic at all but the lowest temperatures."]}, "run_times": {"this_property": ["r²SCAN+rVV10 single point with band energies, 6 runs (12 atoms, 100 k-points, spin-polarised): from 10 s (bands at 23 k-points) to 2.0 min (bands at 320 k-points) on 16 vCPUs, summing to 5.4 min.", "BoltzTraP2, band interpolation and Boltzmann transport (12 atoms, 10 bands, 571 irreducible k-points): 29 s on 4 vCPUs (Intel Xeon).", "Together these used 88 vCPU-minutes."]}}